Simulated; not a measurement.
{"formula": "LaMg4", "space_group": "Immm", "property": "relaxed structure and formation energy", "method": {"name": "r²SCAN", "program": "dft", "known_error": "On alloys and other crystals with few anions or none in our tests, it missed measured formation enthalpies by 0.05 eV per atom and volumes by 1.5% on average. Its competing phases and elements may have used any of our builds. Put on one zero, their energies agreed within 0.13 meV per atom in nine of ten, but about one magnetic run in fifty ended in another state."}, "notes": ["A learned potential took the relaxation's first steps, and DFT finished it. No distortion of lower symmetry was looked for, except any that an order of spins or orbitals brings, so the crystal may be unstable against one.", "The hull is built from a list of measured and predicted phases of these elements, in the same method. Most of those were relaxed by a learned potential and then loosely by DFT, which in a few left the potential's cell as it was.", "The states at the Fermi level are averaged over about 0.1 eV.", "A label such as Mg1 counts that element's sites, in the structure's order.", "The formation energy is relative to double hcp La and hcp Mg."], "values": {"formation_energy_eV_per_atom": -0.063, "energy_above_hull_meV_per_atom": 69, "cohesive_energy_eV_per_atom": 2.22, "band_gap_eV": 0.0, "states_at_fermi_level_per_eV_per_atom": 0.62, "unenhanced_sommerfeld_coefficient_mJ_per_K2_per_mol_of_atoms": 1.45, "density_g_per_cm3": 2.97, "volume_Å3_per_atom": 26.38, "magnetic_order": "none", "dimensions_of_bonding": 3, "is_polar": false, "nearest_neighbours_Å": {"Mg–Mg": 3.02, "La–La": 3.46}, "neighbours": {"La": "2 La at 3.46 Å and 12 Mg (8 at 3.48 and 4 at 3.62 Å)", "Mg1": "7 Mg at 3.02 to 3.46 Å and 4 La at 3.48 Å", "Mg2": "10 Mg at 3.10 to 3.46 Å and 2 La at 3.62 Å [anticuboctahedron]"}, "lowest_mixture_of_other_formulas": [{"formula": "LaMg3", "space_group": "Fm-3m", "share_of_atoms": 0.654, "formation_energy_eV_per_atom": -0.152, "structure_is_from": "the Materials Project"}, {"formula": "La2Mg17", "space_group": "P6_3/mmc", "share_of_atoms": 0.345, "formation_energy_eV_per_atom": -0.093, "structure_is_from": "the Materials Project"}], "energy_above_that_mixture_meV_per_atom": 69}, "structure": {"cell": {"a": 3.462, "b": 5.233, "c": 14.559}, "sites": [["La", "2a", 0, 0, 0], ["Mg", "4i", 0, 0, 0.3962], ["Mg", "4j", 0.5, 0, 0.2182]], "relaxed_in": "r²SCAN", "before_relaxation": {"source": "a calculated one from the Alexandria database", "space_group": "Immm", "cell": {"a": 3.478, "b": 5.226, "c": 14.567}, "sites": [["La", "2a", 0, 0, 0], ["Mg", "4i", 0, 0, 0.3962], ["Mg", "4j", 0.5, 0, 0.2175]]}}, "notes_on_the_results": {"notes": ["Another structure of this formula, one built by analogy with a form of LaZn₄, in space group Cmcm, lies 87 meV per atom above the crystal.", "No lower state came from starting with parallel or opposed spins."]}, "run_times": {"relaxation_and_ground_state": ["The learned potential PET-MAD, first guess at the structure, which DFT may not use (5 atoms): 9 s on 4 vCPUs (AMD EPYC).", "r²SCAN single point, 6 runs: from 6 s (5 atoms, 288 k-points, light settings) to 19 s (10 atoms, 144 k-points, spin-polarised, light settings) on 4 vCPUs (AMD EPYC), summing to 65 s.", "r²SCAN single point, 3 runs (10 atoms, 144 k-points, spin-polarised, light settings): 6 s each on 16 vCPUs (AMD EPYC), summing to 18 s.", "r²SCAN relaxation (5 atoms, 320 k-points, 6 steps): 15 s on 4 vCPUs (AMD EPYC).", "r²SCAN single point with band energies (5 atoms, 384 k-points, bands at 286 k-points): 13 s on 4 vCPUs (AMD EPYC).", "Together these used 12 vCPU-minutes."]}}